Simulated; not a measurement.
{"material": "amorphous As₄₀In₉Se₅₁", "family": "selector and phase-change alloys", "design": {"base": "Se", "second": "In", "second_percent": 9, "third": "As", "third_percent": 40, "fourth": null, "fourth_percent": 0}, "nominal_atomic_percent": {"As": 40.0, "In": 9.0, "Se": 51.0}, "method": "One cell of this glass, which learned potentials quenched from the melt and DFT then relaxed. One cell's values scatter about the glass's. The melts were cooled under a load, which was chosen to bring six trial glasses near their measured densities. So fast a quench leaves more disorder than a real glass has, and the composition may really crystallise or unmix. VASP then calculated the cells in r²SCAN+rVV10 at one k-point, without spin. A learned potential proposes how the ions follow a strain or a field, and directions in which it slides are pinned. That can leave one cell's modulus a fifth too high. The moduli are Voigt's averages, an upper bound. Neighbours are counted within 0.4 Å of the sum of their covalent radii but not across four-membered rings, and their means are over the atoms. The mean bond length averages each kind of bond's median. The formation energy is from the elements' crystals and molecules, with no correction. The electrons' responses are plain r²SCAN's. The spectrum is of independent electrons on a finer mesh, with the empty bands raised by HSE06's shift. Tauc's line is fitted where α is 100,000 to 400,000 per cm. The index is at 1550 nm, from that spectrum alone. The index leaves out the defects' absorption, below the Tauc gap or under 0.25 eV in r²SCAN. A nearly gapless cell's index can be a fifth from the others'.", "check_against_measurements": {"summary": "Against measurements on chalcogenide films and glasses, this method's mean error, and its root-mean-square error in a change, were: density 3% low and 4% (32 cases, and 1 with no value); Young's modulus 14% low and 20% (32 cases); index 7% high and 11% (18 cases); dielectric constant κ 4% high and 24% (8 cases, and 2 with no value); Tauc gap 22% low and 29% (27 cases). Over amorphous materials of all sorts, they were 1% high and 2% for 50 bond lengths, and 1% high and 13% for 53 coordination numbers. Between like materials the Tauc gap did no better than predicting no change. There were too few cases to judge dielectric constant κ. No formation energy or thermal conductivity was compared.", "properties": {"density": {"bar": "met", "least_change_taken_as_resolved": "10%"}, "Young's modulus": {"bar": "missed, with an error in a change of 20%, against a bar of 13% and 44% for predicting no change", "least_change_taken_as_resolved": "22%"}, "refractive index": {"bar": "missed, with an error in a change of 11%, against a bar of 3.5% and 22% for predicting no change", "least_change_taken_as_resolved": "13%"}, "mean bond length": {"bar": "missed, with an error in a change of 2.7% among films, against a bar of 2% and 22% for predicting no change", "least_change_taken_as_resolved": "4%"}, "mean coordination number": {"bar": "missed, with an error in a change of 13% (15% among films), against a bar of 10% and 69% for predicting no change", "least_change_taken_as_resolved": "17%"}}, "failed": {"Tauc gap, between like materials": "an error in a change of 29%, against a bar of 9% and 24% for predicting no change"}}, "atoms_in_the_cell": {"As": 41, "In": 9, "Se": 52}, "density_g_per_cm3": 4.714, "youngs_modulus_gpa": 19.493, "mean_coordination": 2.686, "mean_bond_length_angstrom": 2.499, "formation_energy_ev_per_atom": -0.122, "static_dielectric_constant": 12.932, "refractive_index": 3.008, "tauc_gap_ev": 1.268, "bulk_modulus_gpa": 15.953, "shear_modulus_gpa": 7.518, "electronic_dielectric_constant": 8.65, "hse06_gap_between_levels_at_gamma_ev": 1.043, "failures": [], "structure_from_the_learned_potential": {"cubic_cell_side_angstrom": 14.248, "positions_angstrom": {"As": [[5.32, 3.43, 5.271], [0.155, 10.765, 1.51], [5.023, 0.19, 10.476], [5.804, 12.685, 12.095], [1.688, 0.622, 0.544], [3.628, 9.442, 7.819], [12.088, 5.056, 4.512], [6.552, 6.14, 13.796], [9.532, 3.4, 8.739], [4.685, 13.738, 14.026], [13.927, 1.948, 1.358], [9.767, 2.306, 3.028], [5.007, 14.177, 6.878], [5.347, 10.905, 5.282], [2.703, 11.149, 13.119], [5.928, 8.549, 8.306], [3.271, 5.49, 13.539], [1.413, 8.94, 4.882], [6.798, 0.8, 0.13], [5.992, 2.733, 12.941], [7.244, 9.224, 3.844], [12.575, 13.438, 6.903], [8.164, 10.652, 10.633], [6.953, 10.458, 7.103], [10.818, 4.172, 11.557], [1.192, 2.959, 9.136], [12.852, 7.216, 3.479], [12.373, 0.471, 9.128], [5.314, 12.15, 1.646], [2.144, 13.135, 3.593], [13.893, 11.588, 5.91], [14.186, 8.274, 6.8], [10.735, 13.531, 1.387], [9.603, 3.375, 6.267], [10.328, 12.423, 7.227], [2.438, 3.246, 3.248], [9.42, 8.84, 2.494], [11.719, 0.511, 4.968], [11.807, 4.304, 9.282], [2.803, 7.819, 0.168], [10.033, 5.735, 5.677]], "In": [[5.948, 3.741, 8.985], [11.577, 10.721, 13.191], [8.254, 10.432, 0.748], [2.816, 5.613, 7.986], [13.799, 7.37, 12.579], [0.283, 3.678, 12.582], [1.285, 13.998, 10.711], [8.334, 5.669, 3.637], [11.004, 7.879, 10.499]], "Se": [[13.143, 13.019, 10.557], [8.554, 12.666, 2.011], [5.157, 5.324, 6.824], [8.1, 5.253, 9.125], [13.945, 10.386, 7.979], [3.441, 3.834, 9.943], [14.112, 12.844, 2.824], [8.629, 9.355, 5.784], [2.307, 7.883, 9.079], [6.196, 13.18, 5.042], [2.856, 11.926, 10.844], [10.056, 13.982, 9.078], [0.911, 5.724, 11.188], [3.285, 2.188, 5.284], [11.281, 13.28, 13.306], [11.881, 6.513, 8.505], [0.801, 4.225, 7.162], [3.562, 8.252, 5.701], [9.155, 9.559, 12.651], [0.396, 11.791, 13.569], [11.833, 2.483, 6.361], [9.561, 13.773, 5.355], [1.589, 0.772, 8.314], [7.865, 4.164, 13.273], [12.294, 2.432, 12.216], [0.89, 6.683, 4.149], [6.817, 1.844, 10.806], [6.021, 9.485, 10.544], [6.478, 1.934, 6.83], [10.014, 1.515, 0.76], [11.397, 3.995, 2.45], [3.145, 11.269, 2.401], [4.955, 5.133, 1.041], [12.259, 8.657, 5.321], [6.162, 7.146, 3.868], [11.245, 6.32, 12.65], [9.25, 6.756, 1.446], [6.209, 13.23, 8.761], [0.423, 2.019, 3.639], [3.486, 1.833, 1.57], [1.975, 12.235, 5.893], [5.693, 10.131, 0.454], [2.623, 8.904, 12.28], [7.917, 13.649, 12.754], [0.349, 4.196, 0.886], [12.956, 9.497, 11.317], [12.047, 10.216, 1.459], [4.946, 6.116, 11.938], [2.015, 1.598, 12.536], [0.472, 7.634, 0.703], [9.438, 9.391, 9.095], [7.577, 3.257, 2.904]]}}, "structure_relaxed_by_dft": {"cubic_cell_side_angstrom": 14.249, "positions_angstrom": {"As": [[5.274, 3.341, 5.219], [0.156, 10.758, 1.544], [5.065, 0.178, 10.43], [5.827, 12.684, 12.087], [1.574, 0.577, 0.533], [3.73, 9.371, 7.832], [12.207, 4.986, 4.423], [6.402, 6.141, 13.742], [9.542, 3.42, 8.684], [4.494, 13.713, 13.901], [13.851, 1.969, 1.384], [9.769, 2.388, 2.954], [5.215, 14.083, 6.796], [5.567, 10.79, 5.207], [2.665, 11.077, 13.111], [6.009, 8.366, 8.315], [3.125, 5.404, 13.418], [1.409, 8.921, 4.897], [6.532, 0.872, 0.18], [5.861, 2.779, 12.877], [7.392, 9.326, 3.983], [12.599, 13.509, 6.97], [8.088, 10.64, 10.708], [7.048, 10.351, 7.214], [10.717, 4.116, 11.519], [1.197, 2.918, 9.037], [12.923, 7.167, 3.408], [12.357, 0.493, 9.28], [5.189, 12.277, 1.616], [2.124, 13.083, 3.674], [13.748, 11.549, 5.912], [14.189, 8.199, 6.793], [10.748, 13.717, 1.35], [9.746, 3.434, 6.211], [10.271, 12.626, 7.254], [2.444, 3.112, 3.335], [9.447, 9.086, 2.438], [11.861, 0.648, 5.04], [11.836, 4.287, 9.302], [2.766, 7.724, 0.118], [10.239, 5.822, 5.659]], "In": [[5.996, 3.732, 8.96], [11.646, 10.774, 13.187], [8.222, 10.731, 0.681], [2.839, 5.571, 7.922], [13.72, 7.312, 12.582], [0.179, 3.624, 12.548], [1.325, 13.961, 10.732], [8.497, 5.795, 3.648], [10.899, 7.846, 10.542]], "Se": [[13.187, 12.965, 10.587], [8.671, 12.767, 2.184], [5.179, 5.285, 6.74], [8.131, 5.295, 9.09], [13.773, 10.306, 7.964], [3.436, 3.76, 9.865], [14.108, 12.837, 2.856], [8.804, 9.353, 5.89], [2.257, 7.868, 8.962], [6.598, 13.054, 5.114], [2.897, 11.88, 10.837], [10.069, 13.934, 9.296], [0.856, 5.679, 11.163], [3.302, 1.994, 5.32], [11.212, 13.326, 13.273], [11.925, 6.521, 8.59], [0.852, 4.182, 7.03], [3.64, 8.317, 5.638], [9.136, 9.596, 12.694], [0.338, 11.758, 13.578], [11.958, 2.546, 6.545], [9.638, 14.081, 5.402], [1.53, 0.69, 8.285], [7.765, 4.205, 13.254], [12.182, 2.364, 12.214], [0.957, 6.65, 4.128], [6.853, 1.836, 10.794], [6.09, 9.231, 10.602], [6.567, 1.926, 6.767], [9.82, 1.618, 0.673], [11.337, 4.116, 2.319], [3.139, 11.232, 2.444], [4.839, 4.938, 0.898], [12.35, 8.682, 5.204], [6.285, 7.27, 3.974], [11.146, 6.233, 12.678], [9.116, 7.047, 1.397], [6.279, 13.168, 8.772], [0.349, 1.997, 3.672], [3.424, 1.647, 1.633], [1.851, 12.124, 5.932], [5.68, 10.226, 0.501], [2.571, 8.848, 12.248], [7.834, 13.715, 12.943], [0.323, 4.186, 0.866], [12.905, 9.451, 11.298], [12.028, 10.25, 1.47], [4.856, 6.051, 11.837], [1.966, 1.606, 12.538], [0.441, 7.626, 0.699], [9.524, 9.579, 9.149], [7.6, 3.401, 2.988]]}}, "run_times": ["melt and quench on a learned NEP in LAMMPS, and an anneal on PET-MAD-S 1.6, 6 runs (98 to 102 atoms): 698 to 761 s each on 4 vCPUs (Intel Xeon).", "r²SCAN+rVV10 relaxation in VASP, 6 runs (98 to 102 atoms): 623 to 1,268 s each on 16 vCPUs (AMD EPYC, Intel Xeon).", "r²SCAN response to a field in VASP, 3 runs (98 to 102 atoms): 924 to 1,505 s each on 16 vCPUs (AMD EPYC, Intel Xeon).", "r²SCAN+rVV10 force constants in VASP, 3 runs (98 to 102 atoms): 378 to 443 s each on 16 vCPUs (AMD EPYC, Intel Xeon).", "r²SCAN+rVV10 elastic constants in VASP, 5 runs (98 to 102 atoms): 574 to 1,087 s each on 16 vCPUs (AMD EPYC, Intel Xeon).", "HSE06 levels in VASP, 4 runs (98 to 102 atoms): 116 to 168 s each on 16 vCPUs (AMD EPYC, Intel Xeon).", "r²SCAN optical spectrum in VASP, 4 runs (98 to 102 atoms): 387 to 651 s each on 16 vCPUs (AMD EPYC, Intel Xeon).", "r²SCAN response to a field in VASP, with no result: 57 s on 16 vCPUs (Intel Xeon).", "r²SCAN+rVV10 elastic constants in VASP, with no result: 1,040 s on 16 vCPUs (AMD EPYC)."]}